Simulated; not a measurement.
{"formula": "Ba2SiO4", "space_group": "Pnma", "property": "point defect", "of": {"defect": "interstitial Si"}, "method": {"name": "r²SCAN supercell at one k-point, searched from several starting structures in PBEsol, relaxed in VASP, given its energies by single points in our DFT code, corrected for its size, and set against HSE06's band edges, with VASP's changes of energy in a larger supercell of 112 atoms", "program": "VASP 6.6.1 for the supercells' structures, with our DFT code for their energies, our DFT code for the band edges and the permittivity, and pydefect 0.10.1 for the correction", "known_error": "This sort of defect wasn't checked systematically, but donors' levels deeper than 0.1 eV were 0.4 eV from measured ones on average, and anion vacancies' 0.6 eV; formation energies were 0.5 eV off for Schottky and Frenkel pairs, nearly all in halides, and a like calculation of neutral oxygen vacancies was 0.8 eV off; those tests had no larger supercell. All those tests but the oxygen vacancies' had VASP's energies for the supercells, and not our DFT code's. The cells weren't relaxed again in our DFT code, which would usually change the energies only slightly."}, "notes": ["Charges from +4 to −4 were calculated, in a supercell of 56 atoms whose images lie 9.5 Å apart. There, at one mean-value k-point, away from Γ, VASP relaxed 89 defect structures with PBEsol, and then, with r²SCAN, the best at each charge that the defect held. A relaxation stops, often at its first step in the second functional, once it is predicted to gain under 4 meV more in the first or 8 meV in the second, and that gain is counted. One that runs out of steps may have up to 50 meV left. The size correction (after Kumagai and Oba) uses a static permittivity of 12.5 to 18.2 by axis.", "The remaining notes are on the crystal's structure and ground state.", "The gap in r²SCAN is typically 20 to 30% too narrow, by our tests."], "caution": "Some of these results are doubtful; see the notes after them.", "structure": {"cell": {"a": 7.521, "b": 5.802, "c": 10.257}, "sites": [["Ba", "4c", 0.0086, 0.25, 0.1943], ["Ba", "4c", 0.3389, 0.25, 0.9155], ["Si", "4c", 0.272, 0.25, 0.5794], ["O", "4c", 0.1941, 0.25, 0.4291], ["O", "4c", 0.4885, 0.25, 0.584], ["O", "8d", 0.1929, 0.0189, 0.6498]], "relaxed_in": "r²SCAN", "starting_structure": "a calculated one from the Materials Project"}, "values": {"host_band_gap_eV": 6.42, "stable_charges": null, "transition_levels": [{"charges": "+4/+2", "above_valence_band_eV": 3.23, "below_conduction_band_eV": 3.19}, {"charges": "+2/+1", "above_valence_band_eV": 3.69, "below_conduction_band_eV": 2.73}, {"charges": "+1/0", "above_valence_band_eV": null, "below_conduction_band_eV": null}, {"charges": "0/-1", "above_valence_band_eV": null, "below_conduction_band_eV": null}, {"charges": "-1/-2", "above_valence_band_eV": 4.77, "below_conduction_band_eV": 1.66}], "formation_energy_with_fermi_level_at_valence_band_top_eV": {"+4": -9.38, "+2": -2.92, "+1": 0.77, "0": null, "-1": 9.38, "-2": 14.15, "-3": 20.79, "-4": 27.18}, "formation_energy_with_fermi_level_in_mid_gap_eV": 3.46, "growth_for_these_energies": {"favours_the_defect": "most", "chemical_potentials_from_elements_at_0_K_eV": {"Si": 0.0}, "in_equilibrium_with": ["elemental Si"]}, "opposite_growth": {"chemical_potentials_from_elements_at_0_K_eV": {"Si": -9.51}, "in_equilibrium_with": ["O₂ gas at 1000 K and 1 bar", "solid Ba₃SiO₅ from the Materials Project"], "adds_to_formation_energy_eV": 9.51}, "unpaired_electrons": {"+4": 0, "+2": 0, "+1": 1, "0": 0, "-1": 1, "-2": 0}}, "ground_state": {"method": "r²SCAN", "program": "our DFT code", "energy_above_hull_meV_per_atom": 0, "magnetic_order": "none"}, "notes_on_the_results": {"notes": ["Aligned by the mean electrostatic potential, HSE06's valence-band top lies 0.78 eV below r²SCAN's, and its conduction-band bottom 0.29 eV above r²SCAN's, whose gap is 5.35 eV with the supercell's settings. Unless it is said below, a deep level stays put while those edges move, so its depth changes by that edge's shift.", "The formation energies and levels are from single points in our DFT code with r²SCAN, at the same k-point, on the structures that VASP relaxed: the perfect cell's and the defect's at charges of +4, +3, +2, +1, 0, −1, −2, −3 and −4, and also as the trapped electron distorts it. The elements' energies are our DFT code's too, as the chemical potentials are. The structures, the spins, the orbitals that decide which states count, the changes in the larger supercell and the relaxation that follows a capture are VASP's. So are r²SCAN's own gap and band edges above.", "With r²SCAN, VASP also relaxed the states that are stable or nearly so in a larger supercell, of 112 atoms whose images lie 12.7 Å apart, and corrected them likewise. That changed their energies by −0.38 eV at +4, −0.20 eV at +3, −0.17 eV at +3 with the electron trapped, +0.04 eV at +2, −0.08 eV at +1, −0.10 eV at 0, −0.15 eV at −1, −0.28 eV at −2, −0.34 eV at −3 and −0.13 eV at −4. The results include those changes, while the structures, the relaxation that follows a capture and any other state's energy are the first cell's. Counting from the valence-band top, the first cell alone gave (+4/+2) at 3.03 eV; (+2/+1) at 3.81 eV; (+1/−1) at 4.34 eV; (−1/−2) at 4.90 eV. Not all of that is settled. A still larger cell might move (+4/+2), (+2/+1) and (−1/−2) by up to as much again, either way.", "The level (+4/+2) takes more than one electron at once, but there the charge +3 lies 0.01 eV higher with its electron self-trapped (and its self-interaction taken out), so near that a negative U isn't shown.", "At a charge of +2, it has 3 O at 1.70 to 1.77 Å. At a charge of +1, with one unpaired electron and 42% of the atoms' spin on one Si, it has 2 O at 1.73 to 1.76 Å, and one O atom has moved 0.7 Å towards it. At a charge of +4, it has 5 O at 1.67 to 1.81 Å, and 3 O atoms have moved 1.3 to 1.4 Å towards it. At a charge of −1, with one unpaired electron and 57% of the atoms' spin on one Si and one O, it has 1 O at 1.66 Å, and one O atom has moved 1.3 Å away from it. At a charge of −2, it has 1 O at 1.74 Å, and one O atom has moved 1.5 Å away from it.", "At a charge of −4 it or the atoms near it can rearrange, but the best such structure that was found misses being stable by 0.19 eV where it comes nearest: it has 1 Si at 2.23 Å and 5 Ba at 2.80 to 3.20 Å, and one O atom has moved 2.2 Å away from it.", "No figures are given for its capture of a hole at a charge of +3, since the larger supercell changed the energies of the two charges very unequally, but the atoms' relaxation between them was calculated only in the smaller one.", "At a charge of +4 and −4 at least one starting structure didn't settle, or rearranged the whole cell, and is left out.", "The closed shell at a charge of 0 came out unstable beside a stable open one, from whose structure it wasn't started. So a lower form or spin of it may have been missed, and its energy and levels aren't settled.", "These numbers aren't settled, and are only for information. The charges that came out stable are +4, +2, +1, −1 and −2. With the Fermi level at the valence-band top, the formation energy came out at 5.19 eV at a charge of 0. Counted from the valence-band top, the runs put the level (+1/−1) at 4.30 eV.", "With the Fermi level at the valence-band top, the formation energy is −6.14 eV at a charge of +3. By these runs that charge is never stable.", "O₂ is taken as no richer than at 1000 K and 1 bar, and all else is at 0 K. With the Fermi level less than 2.35 eV above the valence-band top its energy is below zero, so it would form until it had pushed the Fermi level back.", "The size correction reaches 3.1 eV in the first supercell, so the energy at a charge of +4 and −4 is less sure. Its structure at a charge of 0 isn't described here, and may differ by bonds that are broken or made. Each charge's spin was chosen at a k-point that splits degenerate levels, and in PBEsol unless another came close there, so a higher one may be the true one. Only its likeliest places were calculated, so a lower one may have been missed. Only the nearest neighbours are listed, so longer bonds may be left out. HSE06 often makes so wide a gap too narrow, by a few tenths of an eV or, in the widest, by over 2 eV, so levels may lie further from one edge or both than is given, and one just inside the true gap may be missed. The edges' error also passes into the formation energies of charged states, and of those with a shallow or localised carrier."]}, "run_times": {"this_property": ["Our DFT code, r²SCAN single point, 12 runs: from 15 s (57 atoms, 1 k-point, charged cell) to 79 s (57 atoms, 1 k-point, spin-polarised, charged cell) on 4 vCPUs, summing to 7.5 min.", "Our DFT code, HSE06 single point with band energies (28 atoms, 18 k-points, bands at 7 k-points): 2.0 min on 16 vCPUs (AMD EPYC 9R45).", "Our DFT code, r²SCAN single point with band energies, 2 runs (28 atoms, 54 k-points): 20 s (bands at 4 k-points) and 25 s (bands at 12 k-points) on 4 vCPUs (Intel Xeon).", "Our DFT code, r²SCAN DFPT Γ-point phonons, permittivity and Born charges with their ground state (28 atoms, 24 k-points, further k-points of its own for the field's response): 4.1 min on 4 vCPUs (Intel Xeon 6975P-C).", "pydefect, finite-size charge corrections, 109 runs: 2 to 5 s each on 4 vCPUs, summing to 5.0 min.", "Its runs, timed or not, include those on the perfect crystal, and any on an element, but not those behind its hull of competing phases."]}}